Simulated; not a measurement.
{"formula": "KMgFe2Cl8", "space_group": "C2/m", "property": "electric field gradients and quadrupole couplings", "method": {"name": "r²SCAN+U+rVV10 (U = 2.5 eV on Fe)", "program": "dft", "known_error": "In our tests on 74 crystals, none a known magnet or with a U, 83 quadrupole couplings lay typically 10% from the measured ones, but small ones can be far off, and in four salts with nearly degenerate d orbitals Fe's Mössbauer splittings were mostly 1.6 to 3 times too large."}, "notes": ["The gradients are for atoms at rest. Vzz is the tensor's principal value of largest size. A coupling is the size of eQVzz/h, for the isotope's tabulated quadrupole moment Q (Stone, IAEA, INDC(NDS)-0833, 2021). A site's number counts its element's sites in the structure's order.", "The gradients are those of the magnetic state, whose order, uneven filling of the orbitals or slight distortion can give a site a gradient or an asymmetry that the structure's symmetry forbids. Where it makes a site's atoms differ, the largest is given. An NQR line leaves out the hyperfine field of that order, which would split it.", "The remaining notes are on the crystal's structure and ground state.", "r²SCAN+U+rVV10 can choose the wrong magnetic order, or give one to a crystal that really has none."], "caution": "Some of these results are doubtful; see the notes after them.", "values": {"sites": {"K": {"Vzz_1e21_V_per_m2": -1.68, "asymmetry": 0.13, "isotope": "39K", "quadrupole_coupling_size_MHz": 2.45, "highest_NQR_line_MHz": 1.23}, "Mg": {"Vzz_1e21_V_per_m2": -0.43, "asymmetry": 0.06, "isotope": "25Mg", "quadrupole_coupling_size_MHz": 2.07, "highest_NQR_line_MHz": 0.621}, "Fe": {"Vzz_1e21_V_per_m2": -7.36, "asymmetry": 0.4}, "Cl1": {"Vzz_1e21_V_per_m2": 9.6, "asymmetry": 0.77, "Vzz_axis": "at 14° to its shortest bond (to Fe)", "isotope": "35Cl", "quadrupole_coupling_size_MHz": 19.0, "highest_NQR_line_MHz": 10.4}, "Cl2": {"Vzz_1e21_V_per_m2": 9.03, "asymmetry": 0.05, "Vzz_axis": "towards a neighbouring Fe", "isotope": "35Cl", "quadrupole_coupling_size_MHz": 17.8, "highest_NQR_line_MHz": 8.92}, "Cl3": {"Vzz_1e21_V_per_m2": 8.68, "asymmetry": 0.39, "Vzz_axis": "at 14° to its shortest bond (to Fe)", "isotope": "35Cl", "quadrupole_coupling_size_MHz": 17.2, "highest_NQR_line_MHz": 8.79}}}, "structure": {"cell": {"a": 9.974, "b": 7.11, "c": 8.897, "beta": 96.87}, "sites": [["K", "2a", 0, 0, 0], ["Mg", "2c", 0, 0, 0.5], ["Fe", "4i", 0.3853, 0, 0.7164], ["Cl", "4i", 0.2469, 0, 0.496], ["Cl", "4i", 0.3125, 0, 0.9416], ["Cl", "8j", 0.0241, 0.243, 0.7071]], "relaxed_in": "r²SCAN+U+rVV10 (U = 2.5 eV on Fe)", "starting_structure": "a calculated one from the Alexandria database"}, "ground_state": {"method": "r²SCAN+U+rVV10", "program": "dft", "energy_above_hull_meV_per_atom": 88, "magnetic_order": "ferromagnetic", "kind_of_order_is_decided_in_this_method": false}, "notes_on_the_results": {"notes": ["By Löwdin's projections, Cl1's p orbital along the axis of Vzz holds 1.79 electrons, and the two across it 1.92 each on average; Cl2's p orbital along the axis of Vzz holds 1.77 electrons, and the two across it 1.92 each on average; Cl3's p orbital along the axis of Vzz holds 1.81 electrons, and the two across it 1.93 each on average. These counts move charge from anions to cations, so they compare only between sites with like neighbours, and to about 0.03 electron. In our tests an imbalance of under 0.2 electron followed the gradient poorly.", "At K, Mg and Fe, a coarser mesh of k-points may change the gradient by up to a quarter, or by 0.04 × 10²¹ V/m² where it is small.", "The remaining notes are on the crystal's structure and ground state.", "The magnetic order is undecided, since the lowest states are too close to rank with confidence.", "The electrons with a U may settle in several states, and this is the lowest that a search found in this cell.", "The ground state's Fermi level lies about 0.1 eV above a gap of about 1.2 eV, with 1 electron between them for every 12 atoms, and less than 0.1 eV below a gap of about 1.6 eV, with 1 hole between them for every 12 atoms.", "The crystal comes out as a metal with its U, which suits insulators: a U favours moments, and an order of charges or orbitals that would open a gap can be missed."]}, "run_times": {"this_property": ["r²SCAN+U+rVV10 single point with electric field gradients, 2 runs (12 atoms, spin-polarised): 32 s (294 k-points) and 62 s (648 k-points) on 16 vCPUs (AMD EPYC).", "r²SCAN+U+rVV10 single point (12 atoms, 300 k-points, spin-polarised): 38 s on 16 vCPUs (AMD EPYC).", "Together these used 35 vCPU-minutes."]}}